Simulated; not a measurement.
{"material": "amorphous In₀.₇Ti₀.₃O₁.₆₅ on 4H-SiC", "family": "amorphous insulators on GaN and silicon carbide", "design": {"channel": "4H-SiC", "host": "In", "guest": "Ti", "share": 0.3, "nitrogen": 0}, "what": "one periodic stack of amorphous In₀.₇Ti₀.₃O₁.₆₅ and 4H-SiC(0001), with two interfaces", "formula": "In28Ti12C120H24O78Si120", "method": "Quenched from the melt with the learned potential PET-MAD, and partly relaxed in r²SCAN with the channel's inner planes held. The barriers use this stack's line-up, HSE06 edges for the channel, and dielectric-dependent PBE0 edges for the vibrating glass. The channel is two mirrored halves, whose backs are capped with hydrogen and face each other across a gap.", "check_against_measurements": {"summary": "Barriers for holes were compared with 18 photoemission values from three groups, mostly of simple oxides on GaN. A change of insulator within one group's values was 0.63 eV off, against 1.03 eV for predicting no change, but among the metal oxides alone it was hardly better than predicting no change. Barriers for electrons failed the same check (1.6 eV off, no better than no change), and oxynitrides, the interface's own dipole and the other properties are unchecked.", "properties": {"barrier for holes": {"bar": "missed, with an error in a change of 0.63 eV, where 0.5 was allowed and predicting no change gives 1.03", "least_change_taken_as_resolved": "0.65 eV"}}, "failed": {"barrier for electrons": "an error in a change of 1.63 eV, against a bar of 0.50 and 1.60 for predicting no change"}}, "known_limit": "Against 12 measured cases on GaN and SiC, ten of this method's conduction edges were within about 0.8 eV, as often high as low. MgO's was about 3 eV too low, and that of an oxide of Al and Ti 1.5 eV too high. So a change in the barrier for electrons between insulators was no better than predicting none.", "caveats": ["By our own rule, a cell is partly crystallised if its cations' strongest Bragg peak is over half a perfect crystal's. Glassy ones have 0.15 to 0.4 of it, and some lie between.", "The hybrid's gaps of these glasses can miss those of real films by about 2 eV either way. Silica's is 9.9 eV against a measured 8.9 (Afanas'ev and Stesmans, 2000), and MgO's barriers on GaN are 2.3 eV for holes and 0.1 for electrons, against a measured 1.2 and 2.8 (Supardan and colleagues, 2019)."], "quench_ps": 13.8, "partly_crystallised": false, "strongest_bragg_peak_of_the_cations": 0.358, "barriers_ev": {"electrons": -2.032, "holes": 2.527}, "r2scan_gap_at_one_k_point_ev": 0.689, "largest_force_left_ev_angstrom": 0.061, "structure_from_learned_potential": {"lattice_angstrom": [[9.228, 5.328, 0.0], [-9.228, 5.328, 0.0], [0.0, 0.0, 45.782]], "sites_fractional": [["Si", 0.9986, 0.5016, 0.5992], ["Si", 0.1647, 0.8332, 0.599], ["Si", 0.0008, 0.0008, 0.6001], ["Si", 0.1602, 0.3321, 0.5989], ["Si", 0.33, 0.6674, 0.5999], ["Si", 0.337, 0.1722, 0.5978], ["Si", 0.4953, 0.4997, 0.5978], ["Si", 0.6644, 0.8328, 0.6004], ["Si", 0.5009, 0.0056, 0.6001], ["Si", 0.6672, 0.3363, 0.5956], ["Si", 0.8319, 0.667, 0.5991], ["Si", 0.8303, 0.1651, 0.5984], ["C", 0.1654, 0.6676, 0.5853], ["C", 0.3325, 0.0007, 0.5855], ["C", 0.1666, 0.1687, 0.5852], ["C", 0.3285, 0.5005, 0.5853], ["C", 0.4982, 0.8354, 0.5866], ["C", 0.5, 0.3367, 0.5834], ["C", 0.6643, 0.6672, 0.5852], ["C", 0.832, 0.9978, 0.5857], ["C", 0.6646, 0.1665, 0.5841], ["C", 0.8351, 0.5029, 0.5843], ["C", 0.9996, 0.8338, 0.5852], ["C", 0.9966, 0.3342, 0.5848], ["Si", 0.1664, 0.6668, 0.544], ["Si", 0.3331, 0.9998, 0.544], ["Si", 0.1664, 0.1669, 0.544], ["Si", 0.3322, 0.5002, 0.5439], ["Si", 0.4998, 0.8339, 0.5445], ["Si", 0.4997, 0.334, 0.543], ["Si", 0.6665, 0.6672, 0.544], ["Si", 0.833, 0.999, 0.5443], ["Si", 0.666, 0.1659, 0.5434], ["Si", 0.8342, 0.5009, 0.5435], ["Si", 1.0, 0.8335, 0.5441], ["Si", 0.9993, 0.3336, 0.5438], ["C", 0.1667, 0.5, 0.53], ["C", 0.3333, 0.8333, 0.53], ["C", 0.1667, 1.0, 0.53], ["C", 0.3333, 0.3333, 0.53], ["C", 0.5, 0.6667, 0.53], ["C", 0.5, 0.1667, 0.53], ["C", 0.6667, 0.5, 0.53], ["C", 0.8333, 0.8333, 0.53], ["C", 0.6667, 1.0, 0.53], ["C", 0.8333, 0.3333, 0.53], ["C", 0.0, 0.6667, 0.53], ["C", 0.0, 0.1667, 0.53], ["Si", 0.1667, 0.5, 0.4886], ["Si", 0.3333, 0.8333, 0.4886], ["Si", 0.1667, 1.0, 0.4886], ["Si", 0.3333, 0.3333, 0.4886], ["Si", 0.5, 0.6667, 0.4886], ["Si", 0.5, 0.1667, 0.4886], ["Si", 0.6667, 0.5, 0.4886], ["Si", 0.8333, 0.8333, 0.4886], ["Si", 0.6667, 1.0, 0.4886], ["Si", 0.8333, 0.3333, 0.4886], ["Si", 0.0, 0.6667, 0.4886], ["Si", 0.0, 0.1667, 0.4886], ["C", 0.1667, 0.6667, 0.4748], ["C", 0.3333, 0.0, 0.4748], ["C", 0.1667, 0.1667, 0.4748], ["C", 0.3333, 0.5, 0.4748], ["C", 0.5, 0.8333, 0.4748], ["C", 0.5, 0.3333, 0.4748], ["C", 0.6667, 0.6667, 0.4748], ["C", 0.8333, 0.0, 0.4748], ["C", 0.6667, 0.1667, 0.4748], ["C", 0.8333, 0.5, 0.4748], ["C", 0.0, 0.8333, 0.4748], ["C", 0.0, 0.3333, 0.4748], ["Si", 0.1667, 0.6667, 0.4336], ["Si", 0.3333, 0.0, 0.4336], ["Si", 0.1667, 0.1667, 0.4336], ["Si", 0.3333, 0.5, 0.4336], ["Si", 0.5, 0.8333, 0.4336], ["Si", 0.5, 0.3333, 0.4336], ["Si", 0.6667, 0.6667, 0.4336], ["Si", 0.8333, 0.0, 0.4336], ["Si", 0.6667, 0.1667, 0.4336], ["Si", 0.8333, 0.5, 0.4336], ["Si", 0.0, 0.8333, 0.4336], ["Si", 0.0, 0.3333, 0.4336], ["C", 1.0, 0.5, 0.42], ["C", 0.1667, 0.8333, 0.42], ["C", 0.0, 0.0, 0.42], ["C", 0.1667, 0.3333, 0.42], ["C", 0.3333, 0.6667, 0.42], ["C", 0.3333, 0.1667, 0.42], ["C", 0.5, 0.5, 0.42], ["C", 0.6667, 0.8333, 0.42], ["C", 0.5, 1.0, 0.42], ["C", 0.6667, 0.3333, 0.42], ["C", 0.8333, 0.6667, 0.42], ["C", 0.8333, 0.1667, 0.42], ["Si", 1.0, 0.5, 0.3786], ["Si", 0.1667, 0.8333, 0.3786], ["Si", 0.0, 0.0, 0.3786], ["Si", 0.1667, 0.3333, 0.3786], ["Si", 0.3333, 0.6667, 0.3786], ["Si", 0.3333, 0.1667, 0.3786], ["Si", 0.5, 0.5, 0.3786], ["Si", 0.6667, 0.8333, 0.3786], ["Si", 0.5, 1.0, 0.3786], ["Si", 0.6667, 0.3333, 0.3786], ["Si", 0.8333, 0.6667, 0.3786], ["Si", 0.8333, 0.1667, 0.3786], ["C", 0.1667, 0.6667, 0.3648], ["C", 0.3333, 0.0, 0.3648], ["C", 0.1667, 0.1667, 0.3648], ["C", 0.3333, 0.5, 0.3648], ["C", 0.5, 0.8333, 0.3648], ["C", 0.5, 0.3333, 0.3648], ["C", 0.6667, 0.6667, 0.3648], ["C", 0.8333, 0.0, 0.3648], ["C", 0.6667, 0.1667, 0.3648], ["C", 0.8333, 0.5, 0.3648], ["C", 0.0, 0.8333, 0.3648], ["C", 0.0, 0.3333, 0.3648], ["H", 0.1667, 0.6667, 0.3414], ["H", 0.3333, 0.0, 0.3414], ["H", 0.1667, 0.1667, 0.3414], ["H", 0.3333, 0.5, 0.3414], ["H", 0.5, 0.8333, 0.3414], ["H", 0.5, 0.3333, 0.3414], ["H", 0.6667, 0.6667, 0.3414], ["H", 0.8333, 0.0, 0.3414], ["H", 0.6667, 0.1667, 0.3414], ["H", 0.8333, 0.5, 0.3414], ["H", 0.0, 0.8333, 0.3414], ["H", 0.0, 0.3333, 0.3414], ["Si", 0.9934, 0.5012, 0.0004], ["Si", 0.1666, 0.8371, 0.9993], ["Si", 0.001, 0.0057, 0.9986], ["Si", 0.1664, 0.3415, 0.9988], ["Si", 0.3336, 0.6726, 0.9982], ["Si", 0.3333, 0.1709, 0.9985], ["Si", 0.5007, 0.5043, 0.0004], ["Si", 0.6654, 0.8349, 0.0003], ["Si", 0.4993, 0.0031, 0.0007], ["Si", 0.6656, 0.3347, 0.0003], ["Si", 0.8292, 0.667, 0.001], ["Si", 0.8355, 0.1698, 0.0004], ["C", 0.1646, 0.6688, 0.0129], ["C", 0.3319, 0.0029, 0.0136], ["C", 0.1666, 0.1724, 0.0126], ["C", 0.3329, 0.5051, 0.0131], ["C", 0.4987, 0.8359, 0.0136], ["C", 0.4991, 0.3353, 0.0135], ["C", 0.6664, 0.6698, 0.0149], ["C", 0.8341, 0.0023, 0.0135], ["C", 0.6674, 0.1687, 0.0139], ["C", 0.8299, 0.5016, 0.0146], ["C", 0.9991, 0.8366, 0.0128], ["C", 0.9994, 0.3372, 0.014], ["Si", 0.1666, 0.6671, 0.0544], ["Si", 0.3329, 0.0005, 0.0547], ["Si", 0.1667, 0.1679, 0.0542], ["Si", 0.333, 0.5009, 0.0544], ["Si", 0.4994, 0.8332, 0.0547], ["Si", 0.4996, 0.3334, 0.0546], ["Si", 0.6666, 0.6671, 0.0553], ["Si", 0.8338, 0.0003, 0.0547], ["Si", 0.6669, 0.167, 0.0549], ["Si", 0.8326, 0.5001, 0.0553], ["Si", 1.0, 0.8342, 0.0545], ["Si", 0.0001, 0.334, 0.0549], ["C", 0.1667, 0.5, 0.0686], ["C", 0.3333, 0.8333, 0.0686], ["C", 0.1667, 1.0, 0.0686], ["C", 0.3333, 0.3333, 0.0686], ["C", 0.5, 0.6667, 0.0686], ["C", 0.5, 0.1667, 0.0686], ["C", 0.6667, 0.5, 0.0686], ["C", 0.8333, 0.8333, 0.0686], ["C", 0.6667, 1.0, 0.0686], ["C", 0.8333, 0.3333, 0.0686], ["C", 0.0, 0.6667, 0.0686], ["C", 0.0, 0.1667, 0.0686], ["Si", 0.1667, 0.5, 0.11], ["Si", 0.3333, 0.8333, 0.11], ["Si", 0.1667, 1.0, 0.11], ["Si", 0.3333, 0.3333, 0.11], ["Si", 0.5, 0.6667, 0.11], ["Si", 0.5, 0.1667, 0.11], ["Si", 0.6667, 0.5, 0.11], ["Si", 0.8333, 0.8333, 0.11], ["Si", 0.6667, 1.0, 0.11], ["Si", 0.8333, 0.3333, 0.11], ["Si", 0.0, 0.6667, 0.11], ["Si", 0.0, 0.1667, 0.11], ["C", 0.1667, 0.6667, 0.1238], ["C", 0.3333, 0.0, 0.1238], ["C", 0.1667, 0.1667, 0.1238], ["C", 0.3333, 0.5, 0.1238], ["C", 0.5, 0.8333, 0.1238], ["C", 0.5, 0.3333, 0.1238], ["C", 0.6667, 0.6667, 0.1238], ["C", 0.8333, 0.0, 0.1238], ["C", 0.6667, 0.1667, 0.1238], ["C", 0.8333, 0.5, 0.1238], ["C", 0.0, 0.8333, 0.1238], ["C", 0.0, 0.3333, 0.1238], ["Si", 0.1667, 0.6667, 0.165], ["Si", 0.3333, 0.0, 0.165], ["Si", 0.1667, 0.1667, 0.165], ["Si", 0.3333, 0.5, 0.165], ["Si", 0.5, 0.8333, 0.165], ["Si", 0.5, 0.3333, 0.165], ["Si", 0.6667, 0.6667, 0.165], ["Si", 0.8333, 0.0, 0.165], ["Si", 0.6667, 0.1667, 0.165], ["Si", 0.8333, 0.5, 0.165], ["Si", 0.0, 0.8333, 0.165], ["Si", 0.0, 0.3333, 0.165], ["C", 1.0, 0.5, 0.1786], ["C", 0.1667, 0.8333, 0.1786], ["C", 0.0, 0.0, 0.1786], ["C", 0.1667, 0.3333, 0.1786], ["C", 0.3333, 0.6667, 0.1786], ["C", 0.3333, 0.1667, 0.1786], ["C", 0.5, 0.5, 0.1786], ["C", 0.6667, 0.8333, 0.1786], ["C", 0.5, 1.0, 0.1786], ["C", 0.6667, 0.3333, 0.1786], ["C", 0.8333, 0.6667, 0.1786], ["C", 0.8333, 0.1667, 0.1786], ["Si", 1.0, 0.5, 0.22], ["Si", 0.1667, 0.8333, 0.22], ["Si", 0.0, 0.0, 0.22], ["Si", 0.1667, 0.3333, 0.22], ["Si", 0.3333, 0.6667, 0.22], ["Si", 0.3333, 0.1667, 0.22], ["Si", 0.5, 0.5, 0.22], ["Si", 0.6667, 0.8333, 0.22], ["Si", 0.5, 1.0, 0.22], ["Si", 0.6667, 0.3333, 0.22], ["Si", 0.8333, 0.6667, 0.22], ["Si", 0.8333, 0.1667, 0.22], ["C", 0.1667, 0.6667, 0.2338], ["C", 0.3333, 0.0, 0.2338], ["C", 0.1667, 0.1667, 0.2338], ["C", 0.3333, 0.5, 0.2338], ["C", 0.5, 0.8333, 0.2338], ["C", 0.5, 0.3333, 0.2338], ["C", 0.6667, 0.6667, 0.2338], ["C", 0.8333, 0.0, 0.2338], ["C", 0.6667, 0.1667, 0.2338], ["C", 0.8333, 0.5, 0.2338], ["C", 0.0, 0.8333, 0.2338], ["C", 0.0, 0.3333, 0.2338], ["H", 0.1667, 0.6667, 0.2571], ["H", 0.3333, 0.0, 0.2571], ["H", 0.1667, 0.1667, 0.2571], ["H", 0.3333, 0.5, 0.2571], ["H", 0.5, 0.8333, 0.2571], ["H", 0.5, 0.3333, 0.2571], ["H", 0.6667, 0.6667, 0.2571], ["H", 0.8333, 0.0, 0.2571], ["H", 0.6667, 0.1667, 0.2571], ["H", 0.8333, 0.5, 0.2571], ["H", 0.0, 0.8333, 0.2571], ["H", 0.0, 0.3333, 0.2571], ["O", 0.1698, 0.2155, 0.902], ["In", 0.1501, 0.541, 0.9385], ["O", 0.6788, 0.7426, 0.7619], ["O", 0.721, 0.2441, 0.6807], ["O", 0.3577, 0.1809, 0.6332], ["O", 0.4922, 0.1892, 0.7336], ["O", 0.9186, 0.156, 0.7998], ["O", 0.6604, 0.8248, 0.9651], ["O", 0.4623, 0.4245, 0.7365], ["O", 0.709, 0.1656, 0.8471], ["O", 0.9644, 0.6303, 0.9174], ["O", 0.8696, 0.4262, 0.7987], ["Ti", 0.5419, 0.7368, 0.8399], ["In", 0.7806, 0.9189, 0.8849], ["Ti", 0.8627, 0.8107, 0.834], ["O", 0.4858, 0.6408, 0.6828], ["O", 0.7613, 0.3329, 0.9124], ["O", 0.8215, 0.1071, 0.9062], ["In", 0.3858, 0.9652, 0.7199], ["In", 0.1923, 0.0988, 0.8685], ["O", 0.1101, 0.5745, 0.7661], ["In", 0.4991, 0.8453, 0.6639], ["O", 0.6651, 0.3352, 0.6309], ["Ti", 0.4252, 0.2882, 0.7068], ["O", 0.4987, 0.0096, 0.965], ["O", 0.2437, 0.6677, 0.8987], ["In", 0.5146, 0.1742, 0.8482], ["In", 0.4518, 0.8144, 0.9092], ["In", 0.1886, 0.0263, 0.6583], ["O", 0.9547, 0.7076, 0.7479], ["Ti", 0.8047, 0.6872, 0.7747], ["O", 0.5507, 0.2039, 0.8027], ["In", 0.5071, 0.3109, 0.7707], ["O", 0.3615, 0.6462, 0.7398], ["O", 0.28, 0.1891, 0.7822], ["O", 0.1297, 0.4921, 0.6844], ["O", 0.7024, 0.4217, 0.8543], ["O", 0.9744, 0.4994, 0.9648], ["O", 0.3216, 0.6672, 0.6365], ["Ti", 0.9115, 0.5019, 0.7604], ["O", 0.8117, 0.8173, 0.9189], ["O", 0.1653, 0.8281, 0.6357], ["O", 0.2474, 0.2741, 0.6938], ["O", 0.9342, 0.1775, 0.6988], ["In", 0.6759, 0.1433, 0.9376], ["O", 0.4113, 0.7353, 0.8146], ["O", 0.9388, 0.9783, 0.7395], ["O", 0.9677, 0.8769, 0.7953], ["O", 0.483, 0.4972, 0.6334], ["O", 0.4909, 0.0243, 0.909], ["In", 0.3239, 0.7348, 0.7763], ["In", 0.8074, 0.9666, 0.7757], ["O", 0.8438, 0.1698, 0.9645], ["In", 0.865, 0.2937, 0.8785], ["O", 0.1674, 0.8464, 0.9631], ["O", 0.6862, 0.064, 0.7626], ["In", 0.0962, 0.7162, 0.8807], ["In", 0.5473, 0.6455, 0.7261], ["O", 0.384, 0.1012, 0.6846], ["O", 0.8297, 0.6628, 0.6343], ["O", 0.0143, 0.0039, 0.6352], ["Ti", 0.0596, 0.1404, 0.7178], ["In", 0.2074, 0.9779, 0.7956], ["O", 0.7595, 0.721, 0.7017], ["In", 0.3076, 0.4651, 0.6623], ["In", 0.6653, 0.6381, 0.6596], ["O", 0.3349, 0.1737, 0.9632], ["In", 0.7434, 0.1937, 0.8015], ["In", 0.1503, 0.474, 0.7297], ["O", 0.0067, 0.5108, 0.6355], ["In", 0.7366, 0.1514, 0.7203], ["Ti", 0.8629, 0.5213, 0.8337], ["O", 0.5135, 0.5211, 0.9655], ["O", 0.4231, 0.2587, 0.875], ["Ti", 0.6362, 0.6707, 0.9406], ["O", 0.7046, 0.7063, 0.8603], ["O", 0.1196, 0.2818, 0.7481], ["O", 0.0074, 0.0113, 0.9624], ["O", 0.7229, 0.4939, 0.7616], ["O", 0.2813, 0.0075, 0.8385], ["O", 0.6504, 0.819, 0.6365], ["In", 0.9449, 0.3138, 0.6618], ["O", 0.6767, 0.3336, 0.9647], ["O", 0.7159, 0.8501, 0.8168], ["Ti", 0.1326, 0.6773, 0.6648], ["O", 0.0574, 0.3816, 0.9061], ["O", 0.7718, 0.6181, 0.8114], ["O", 0.5706, 0.8653, 0.8687], ["O", 0.51, 0.6615, 0.9142], ["O", 0.2912, 0.7968, 0.6862], ["O", 0.3294, 0.6829, 0.9625], ["Ti", 0.7958, 0.4859, 0.9358], ["In", 0.5685, 0.4857, 0.8771], ["O", 0.8242, 0.1592, 0.6332], ["O", 0.4231, 0.5462, 0.8576], ["O", 0.5577, 0.3849, 0.6799], ["O", 0.9616, 0.9676, 0.8579], ["O", 0.8897, 0.3704, 0.7347], ["O", 0.1572, 0.3559, 0.9632], ["O", 0.8207, 0.6587, 0.9648], ["O", 0.1728, 0.2673, 0.8404], ["O", 0.2935, 0.9025, 0.7627], ["O", 0.5666, 0.9512, 0.7051], ["In", 0.1357, 0.2517, 0.7963], ["O", 0.0063, 0.6975, 0.6881], ["Ti", 0.5645, 0.2183, 0.6602], ["In", 0.9931, 0.8314, 0.9369], ["In", 0.3318, 0.0232, 0.9363], ["O", 0.9818, 0.7237, 0.8453], ["O", 0.0888, 0.982, 0.6992], ["O", 0.9938, 0.4918, 0.856], ["Ti", 0.9469, 0.7969, 0.7125], ["In", 0.2196, 0.4058, 0.876], ["O", 0.509, 0.0203, 0.6366], ["In", 0.0193, 0.1856, 0.9343], ["O", 0.1641, 0.9276, 0.903], ["O", 0.6632, 0.5216, 0.9182], ["O", 0.1445, 0.3318, 0.6347]]}, "structure_after_r2scan": {"lattice_angstrom": [[9.228, 5.328, 0.0], [-9.228, 5.328, 0.0], [0.0, 0.0, 45.782]], "sites_fractional": [["Si", 0.9992, 0.4987, 0.599], ["Si", 0.165, 0.8297, 0.5986], ["Si", 0.0018, 0.9985, 0.6], ["Si", 0.1609, 0.3288, 0.5986], ["Si", 0.3308, 0.6644, 0.5997], ["Si", 0.3377, 0.1694, 0.5979], ["Si", 0.4966, 0.4968, 0.5975], ["Si", 0.6658, 0.8305, 0.6002], ["Si", 0.5014, 0.0027, 0.5997], ["Si", 0.6678, 0.3338, 0.5957], ["Si", 0.8334, 0.665, 0.5989], ["Si", 0.8307, 0.1622, 0.5982], ["C", 0.1661, 0.6648, 0.5854], ["C", 0.3327, 0.9981, 0.5856], ["C", 0.1676, 0.1663, 0.5853], ["C", 0.3295, 0.4979, 0.5854], ["C", 0.4991, 0.833, 0.5868], ["C", 0.5008, 0.3341, 0.5835], ["C", 0.6654, 0.665, 0.5853], ["C", 0.8328, 0.9957, 0.5857], ["C", 0.6653, 0.1645, 0.5841], ["C", 0.8355, 0.5005, 0.5845], ["C", 0.0003, 0.8317, 0.5852], ["C", 0.9972, 0.3316, 0.5849], ["Si", 0.1665, 0.6662, 0.5438], ["Si", 0.3331, 0.9994, 0.5439], ["Si", 0.1666, 0.1665, 0.5439], ["Si", 0.3323, 0.4996, 0.5438], ["Si", 0.4999, 0.8335, 0.5444], ["Si", 0.4998, 0.3335, 0.5429], ["Si", 0.6668, 0.6668, 0.5439], ["Si", 0.8332, 0.9986, 0.5442], ["Si", 0.6661, 0.1656, 0.5433], ["Si", 0.8343, 0.5004, 0.5434], ["Si", 0.0001, 0.8331, 0.544], ["Si", 0.9993, 0.3331, 0.5437], ["C", 0.1667, 0.5, 0.53], ["C", 0.3333, 0.8333, 0.53], ["C", 0.1667, 1.0, 0.53], ["C", 0.3333, 0.3333, 0.53], ["C", 0.5, 0.6667, 0.53], ["C", 0.5, 0.1667, 0.53], ["C", 0.6667, 0.5, 0.53], ["C", 0.8333, 0.8333, 0.53], ["C", 0.6667, 1.0, 0.53], ["C", 0.8333, 0.3333, 0.53], ["C", 0.0, 0.6667, 0.53], ["C", 0.0, 0.1667, 0.53], ["Si", 0.1667, 0.5, 0.4886], ["Si", 0.3333, 0.8333, 0.4886], ["Si", 0.1667, 1.0, 0.4886], ["Si", 0.3333, 0.3333, 0.4886], ["Si", 0.5, 0.6667, 0.4886], ["Si", 0.5, 0.1667, 0.4886], ["Si", 0.6667, 0.5, 0.4886], ["Si", 0.8333, 0.8333, 0.4886], ["Si", 0.6667, 1.0, 0.4886], ["Si", 0.8333, 0.3333, 0.4886], ["Si", 0.0, 0.6667, 0.4886], ["Si", 0.0, 0.1667, 0.4886], ["C", 0.1667, 0.6667, 0.4748], ["C", 0.3333, 0.0, 0.4748], ["C", 0.1667, 0.1667, 0.4748], ["C", 0.3333, 0.5, 0.4748], ["C", 0.5, 0.8333, 0.4748], ["C", 0.5, 0.3333, 0.4748], ["C", 0.6667, 0.6667, 0.4748], ["C", 0.8333, 0.0, 0.4748], ["C", 0.6667, 0.1667, 0.4748], ["C", 0.8333, 0.5, 0.4748], ["C", 0.0, 0.8333, 0.4748], ["C", 0.0, 0.3333, 0.4748], ["Si", 0.1667, 0.6667, 0.4336], ["Si", 0.3333, 0.0, 0.4336], ["Si", 0.1667, 0.1667, 0.4336], ["Si", 0.3333, 0.5, 0.4336], ["Si", 0.5, 0.8333, 0.4336], ["Si", 0.5, 0.3333, 0.4336], ["Si", 0.6667, 0.6667, 0.4336], ["Si", 0.8333, 0.0, 0.4336], ["Si", 0.6667, 0.1667, 0.4336], ["Si", 0.8333, 0.5, 0.4336], ["Si", 0.0, 0.8333, 0.4336], ["Si", 0.0, 0.3333, 0.4336], ["C", 1.0, 0.5, 0.42], ["C", 0.1667, 0.8333, 0.42], ["C", 0.0, 0.0, 0.42], ["C", 0.1667, 0.3333, 0.42], ["C", 0.3333, 0.6667, 0.42], ["C", 0.3333, 0.1667, 0.42], ["C", 0.5, 0.5, 0.42], ["C", 0.6667, 0.8333, 0.42], ["C", 0.5, 1.0, 0.42], ["C", 0.6667, 0.3333, 0.42], ["C", 0.8333, 0.6667, 0.42], ["C", 0.8333, 0.1667, 0.42], ["Si", 1.0, 0.5, 0.3786], ["Si", 0.1667, 0.8333, 0.3786], ["Si", 0.0, 0.0, 0.3786], ["Si", 0.1667, 0.3333, 0.3786], ["Si", 0.3333, 0.6667, 0.3786], ["Si", 0.3333, 0.1667, 0.3786], ["Si", 0.5, 0.5, 0.3786], ["Si", 0.6667, 0.8333, 0.3786], ["Si", 0.5, 1.0, 0.3786], ["Si", 0.6667, 0.3333, 0.3786], ["Si", 0.8333, 0.6667, 0.3786], ["Si", 0.8333, 0.1667, 0.3786], ["C", 0.1667, 0.6667, 0.3648], ["C", 0.3333, 0.0, 0.3648], ["C", 0.1667, 0.1667, 0.3648], ["C", 0.3333, 0.5, 0.3648], ["C", 0.5, 0.8333, 0.3648], ["C", 0.5, 0.3333, 0.3648], ["C", 0.6667, 0.6667, 0.3648], ["C", 0.8333, 0.0, 0.3648], ["C", 0.6667, 0.1667, 0.3648], ["C", 0.8333, 0.5, 0.3648], ["C", 0.0, 0.8333, 0.3648], ["C", 0.0, 0.3333, 0.3648], ["H", 0.1667, 0.6667, 0.3414], ["H", 0.3333, 0.0, 0.3414], ["H", 0.1667, 0.1667, 0.3414], ["H", 0.3333, 0.5, 0.3414], ["H", 0.5, 0.8333, 0.3414], ["H", 0.5, 0.3333, 0.3414], ["H", 0.6667, 0.6667, 0.3414], ["H", 0.8333, 0.0, 0.3414], ["H", 0.6667, 0.1667, 0.3414], ["H", 0.8333, 0.5, 0.3414], ["H", 0.0, 0.8333, 0.3414], ["H", 0.0, 0.3333, 0.3414], ["Si", 0.9949, 0.4992, 0.0006], ["Si", 0.1681, 0.8349, 0.9996], ["Si", 0.0019, 0.0028, 0.999], ["Si", 0.1675, 0.339, 0.9991], ["Si", 0.3348, 0.6705, 0.9983], ["Si", 0.3343, 0.1689, 0.9985], ["Si", 0.5016, 0.502, 0.0006], ["Si", 0.6665, 0.8326, 0.0002], ["Si", 0.5006, 0.0011, 0.0009], ["Si", 0.6669, 0.3328, 0.0005], ["Si", 0.8303, 0.6645, 0.0011], ["Si", 0.837, 0.1676, 0.0006], ["C", 0.1659, 0.6669, 0.0128], ["C", 0.3333, 0.0013, 0.0135], ["C", 0.1675, 0.1703, 0.0124], ["C", 0.3341, 0.5033, 0.0129], ["C", 0.5001, 0.8342, 0.0134], ["C", 0.5001, 0.3334, 0.0133], ["C", 0.6674, 0.6679, 0.0147], ["C", 0.8347, 0.9999, 0.0134], ["C", 0.6686, 0.1669, 0.0137], ["C", 0.8312, 0.4998, 0.0146], ["C", 0.0001, 0.8342, 0.0126], ["C", 0.0006, 0.3354, 0.0139], ["Si", 0.1667, 0.6666, 0.0545], ["Si", 0.3331, 0.0002, 0.0548], ["Si", 0.1669, 0.1675, 0.0543], ["Si", 0.3332, 0.5006, 0.0545], ["Si", 0.4997, 0.8329, 0.0548], ["Si", 0.4998, 0.3331, 0.0547], ["Si", 0.6668, 0.6669, 0.0553], ["Si", 0.8337, 0.9998, 0.0548], ["Si", 0.6671, 0.1666, 0.055], ["Si", 0.8327, 0.4998, 0.0554], ["Si", 1.0, 0.8337, 0.0546], ["Si", 0.0002, 0.3336, 0.055], ["C", 0.1667, 0.5, 0.0686], ["C", 0.3333, 0.8333, 0.0686], ["C", 0.1667, 1.0, 0.0686], ["C", 0.3333, 0.3333, 0.0686], ["C", 0.5, 0.6667, 0.0686], ["C", 0.5, 0.1667, 0.0686], ["C", 0.6667, 0.5, 0.0686], ["C", 0.8333, 0.8333, 0.0686], ["C", 0.6667, 1.0, 0.0686], ["C", 0.8333, 0.3333, 0.0686], ["C", 0.0, 0.6667, 0.0686], ["C", 0.0, 0.1667, 0.0686], ["Si", 0.1667, 0.5, 0.11], ["Si", 0.3333, 0.8333, 0.11], ["Si", 0.1667, 1.0, 0.11], ["Si", 0.3333, 0.3333, 0.11], ["Si", 0.5, 0.6667, 0.11], ["Si", 0.5, 0.1667, 0.11], ["Si", 0.6667, 0.5, 0.11], ["Si", 0.8333, 0.8333, 0.11], ["Si", 0.6667, 1.0, 0.11], ["Si", 0.8333, 0.3333, 0.11], ["Si", 0.0, 0.6667, 0.11], ["Si", 0.0, 0.1667, 0.11], ["C", 0.1667, 0.6667, 0.1238], ["C", 0.3333, 0.0, 0.1238], ["C", 0.1667, 0.1667, 0.1238], ["C", 0.3333, 0.5, 0.1238], ["C", 0.5, 0.8333, 0.1238], ["C", 0.5, 0.3333, 0.1238], ["C", 0.6667, 0.6667, 0.1238], ["C", 0.8333, 0.0, 0.1238], ["C", 0.6667, 0.1667, 0.1238], ["C", 0.8333, 0.5, 0.1238], ["C", 0.0, 0.8333, 0.1238], ["C", 0.0, 0.3333, 0.1238], ["Si", 0.1667, 0.6667, 0.165], ["Si", 0.3333, 0.0, 0.165], ["Si", 0.1667, 0.1667, 0.165], ["Si", 0.3333, 0.5, 0.165], ["Si", 0.5, 0.8333, 0.165], ["Si", 0.5, 0.3333, 0.165], ["Si", 0.6667, 0.6667, 0.165], ["Si", 0.8333, 0.0, 0.165], ["Si", 0.6667, 0.1667, 0.165], ["Si", 0.8333, 0.5, 0.165], ["Si", 0.0, 0.8333, 0.165], ["Si", 0.0, 0.3333, 0.165], ["C", 1.0, 0.5, 0.1786], ["C", 0.1667, 0.8333, 0.1786], ["C", 0.0, 0.0, 0.1786], ["C", 0.1667, 0.3333, 0.1786], ["C", 0.3333, 0.6667, 0.1786], ["C", 0.3333, 0.1667, 0.1786], ["C", 0.5, 0.5, 0.1786], ["C", 0.6667, 0.8333, 0.1786], ["C", 0.5, 1.0, 0.1786], ["C", 0.6667, 0.3333, 0.1786], ["C", 0.8333, 0.6667, 0.1786], ["C", 0.8333, 0.1667, 0.1786], ["Si", 1.0, 0.5, 0.22], ["Si", 0.1667, 0.8333, 0.22], ["Si", 0.0, 0.0, 0.22], ["Si", 0.1667, 0.3333, 0.22], ["Si", 0.3333, 0.6667, 0.22], ["Si", 0.3333, 0.1667, 0.22], ["Si", 0.5, 0.5, 0.22], ["Si", 0.6667, 0.8333, 0.22], ["Si", 0.5, 1.0, 0.22], ["Si", 0.6667, 0.3333, 0.22], ["Si", 0.8333, 0.6667, 0.22], ["Si", 0.8333, 0.1667, 0.22], ["C", 0.1667, 0.6667, 0.2338], ["C", 0.3333, 0.0, 0.2338], ["C", 0.1667, 0.1667, 0.2338], ["C", 0.3333, 0.5, 0.2338], ["C", 0.5, 0.8333, 0.2338], ["C", 0.5, 0.3333, 0.2338], ["C", 0.6667, 0.6667, 0.2338], ["C", 0.8333, 0.0, 0.2338], ["C", 0.6667, 0.1667, 0.2338], ["C", 0.8333, 0.5, 0.2338], ["C", 0.0, 0.8333, 0.2338], ["C", 0.0, 0.3333, 0.2338], ["H", 0.1667, 0.6667, 0.2571], ["H", 0.3333, 0.0, 0.2571], ["H", 0.1667, 0.1667, 0.2571], ["H", 0.3333, 0.5, 0.2571], ["H", 0.5, 0.8333, 0.2571], ["H", 0.5, 0.3333, 0.2571], ["H", 0.6667, 0.6667, 0.2571], ["H", 0.8333, 0.0, 0.2571], ["H", 0.6667, 0.1667, 0.2571], ["H", 0.8333, 0.5, 0.2571], ["H", 0.0, 0.8333, 0.2571], ["H", 0.0, 0.3333, 0.2571], ["O", 0.174, 0.2036, 0.9018], ["In", 0.152, 0.5356, 0.9388], ["O", 0.6813, 0.7216, 0.7619], ["O", 0.7217, 0.2334, 0.6806], ["O", 0.359, 0.1768, 0.6335], ["O", 0.5033, 0.1711, 0.7332], ["O", 0.9254, 0.1343, 0.8001], ["O", 0.6624, 0.8201, 0.9646], ["O", 0.4652, 0.4011, 0.7377], ["O", 0.7191, 0.1499, 0.8478], ["O", 0.9697, 0.6241, 0.9171], ["O", 0.8769, 0.4079, 0.7985], ["Ti", 0.5482, 0.72, 0.8401], ["In", 0.7868, 0.9111, 0.8846], ["Ti", 0.8685, 0.7944, 0.8342], ["O", 0.4886, 0.6294, 0.6831], ["O", 0.7697, 0.3264, 0.9128], ["O", 0.8288, 0.0987, 0.9064], ["In", 0.3876, 0.9488, 0.7194], ["In", 0.2, 0.0866, 0.8687], ["O", 0.1149, 0.5585, 0.7656], ["In", 0.501, 0.8366, 0.6633], ["O", 0.667, 0.3309, 0.6312], ["Ti", 0.4261, 0.2705, 0.7065], ["O", 0.5013, 0.0068, 0.9648], ["O", 0.2501, 0.6628, 0.8989], ["In", 0.5211, 0.1508, 0.8491], ["In", 0.458, 0.8073, 0.91], ["In", 0.1891, 0.0178, 0.6574], ["O", 0.9563, 0.6889, 0.7477], ["Ti", 0.8077, 0.6668, 0.7748], ["O", 0.559, 0.1843, 0.8036], ["In", 0.5121, 0.2855, 0.7709], ["O", 0.3653, 0.6195, 0.7405], ["O", 0.2848, 0.1671, 0.7826], ["O", 0.132, 0.4809, 0.6843], ["O", 0.7133, 0.4061, 0.8548], ["O", 0.9761, 0.4963, 0.9647], ["O", 0.3223, 0.6616, 0.6366], ["Ti", 0.9168, 0.4851, 0.7601], ["O", 0.8168, 0.8093, 0.9185], ["O", 0.1666, 0.8211, 0.6357], ["O", 0.2491, 0.2624, 0.6942], ["O", 0.9364, 0.1635, 0.6988], ["In", 0.6802, 0.1375, 0.9381], ["O", 0.4155, 0.7135, 0.8146], ["O", 0.9424, 0.958, 0.7389], ["O", 0.9728, 0.8583, 0.795], ["O", 0.4862, 0.4917, 0.6333], ["O", 0.496, 0.0171, 0.9085], ["In", 0.3291, 0.7137, 0.776], ["In", 0.8131, 0.9476, 0.775], ["O", 0.848, 0.1669, 0.9645], ["In", 0.8729, 0.2847, 0.8793], ["O", 0.1707, 0.8424, 0.9632], ["O", 0.6968, 0.0511, 0.7625], ["In", 0.105, 0.7124, 0.881], ["In", 0.5504, 0.6206, 0.7259], ["O", 0.385, 0.089, 0.6847], ["O", 0.8348, 0.661, 0.6342], ["O", 0.0147, 0.0001, 0.6352], ["Ti", 0.0609, 0.1241, 0.7171], ["In", 0.2107, 0.9559, 0.796], ["O", 0.7622, 0.7032, 0.7016], ["In", 0.3113, 0.4581, 0.6616], ["In", 0.6685, 0.6339, 0.6588], ["O", 0.3355, 0.1697, 0.963], ["In", 0.7529, 0.1756, 0.8021], ["In", 0.1527, 0.4542, 0.729], ["O", 0.0098, 0.5062, 0.6356], ["In", 0.7356, 0.1395, 0.7201], ["Ti", 0.8721, 0.5045, 0.8337], ["O", 0.516, 0.5165, 0.9654], ["O", 0.431, 0.243, 0.8743], ["Ti", 0.6401, 0.6645, 0.9411], ["O", 0.7117, 0.6915, 0.8601], ["O", 0.1213, 0.2626, 0.7483], ["O", 0.008, 0.0051, 0.9625], ["O", 0.7272, 0.4733, 0.762], ["O", 0.286, 0.9878, 0.839], ["O", 0.6523, 0.8138, 0.6365], ["In", 0.9491, 0.3042, 0.6614], ["O", 0.6798, 0.3311, 0.9647], ["O", 0.7218, 0.8313, 0.8164], ["Ti", 0.1359, 0.6685, 0.6637], ["O", 0.0674, 0.3745, 0.9062], ["O", 0.7787, 0.6, 0.8116], ["O", 0.5747, 0.8506, 0.8682], ["O", 0.5157, 0.6549, 0.914], ["O", 0.2952, 0.7852, 0.686], ["O", 0.3321, 0.6799, 0.9623], ["Ti", 0.8018, 0.4796, 0.9365], ["In", 0.5782, 0.4699, 0.8773], ["O", 0.8224, 0.153, 0.6331], ["O", 0.432, 0.5304, 0.8582], ["O", 0.5565, 0.3729, 0.6804], ["O", 0.9677, 0.9522, 0.8578], ["O", 0.8966, 0.3556, 0.7341], ["O", 0.1602, 0.3525, 0.9632], ["O", 0.8223, 0.6538, 0.9646], ["O", 0.1822, 0.2563, 0.84], ["O", 0.3005, 0.8841, 0.763], ["O", 0.5704, 0.9383, 0.7049], ["In", 0.1431, 0.2353, 0.7959], ["O", 0.0122, 0.6873, 0.6883], ["Ti", 0.5667, 0.2064, 0.6592], ["In", 0.9973, 0.8253, 0.9375], ["In", 0.3375, 0.0186, 0.9371], ["O", 0.9901, 0.7083, 0.8446], ["O", 0.0914, 0.9691, 0.6986], ["O", 0.0033, 0.478, 0.8557], ["Ti", 0.9497, 0.7838, 0.7124], ["In", 0.2269, 0.3932, 0.8762], ["O", 0.5098, 0.0158, 0.6366], ["In", 0.0262, 0.1792, 0.9351], ["O", 0.1705, 0.9209, 0.9032], ["O", 0.6671, 0.5127, 0.9185], ["O", 0.1453, 0.3255, 0.6347]]}, "definitions": "The barrier for holes is the channel's valence edge less the insulator's, and that for electrons is the insulator's conduction edge less the channel's. By our own rule, the glass's valence edge passes over one filled level for every 20 anions, which in oxides usually puts it 0.2 to 0.7 eV under the highest, and with nitrogen can put it further. Its conduction edge passes over up to as many empty levels that are spread over fewer than ten atoms.", "run_times": ["r²SCAN and HSE06 on the channel's crystal (8 atoms): 8 s on 16 vCPUs (Intel Xeon).", "melt, quench and vibrations of the glass with PET-MAD, 6 runs (114 atoms): 1,608 to 2,922 s each on 4 vCPUs (AMD EPYC, Intel Xeon).", "r²SCAN relaxation of the glass in the DFT code, 6 runs (114 atoms): 262 to 987 s each on 16 vCPUs (AMD EPYC, Intel Xeon).", "levels of the glass in the DFT code, once with HSE06 and twice with dielectric-dependent PBE0, 6 runs (114 atoms): 445 to 1,328 s each on 16 vCPUs (AMD EPYC, Intel Xeon).", "melt and quench of the insulator on the channel with PET-MAD, 10 runs (286 atoms): 1,519 to 1,803 s each on 16 vCPUs (AMD EPYC).", "r²SCAN relaxation of the stack in the DFT code, 10 runs (382 atoms): 221 to 742 s each on 16 vCPUs (AMD EPYC, Intel Xeon)."]}